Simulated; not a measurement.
{"formula": "MgCd2O3", "space_group": "Cc", "property": "electronic permittivity and Born charges", "method": {"name": "HSE06 perturbation theory, with the ions held, on the structure from r²SCAN", "program": "dft", "known_error": "In our tests of HSE06 on 19 crystals without moments, the electronic permittivity was typically 2% from the measured one, and at worst 35% too low."}, "notes": ["The indices and the reflectance, at normal incidence, hold well below the gap and above the vibrations, and the polarisability is by Clausius and Mossotti's relation. A single permittivity is a mean over directions, and the single index and the reflectance follow from the mean electronic permittivity. The principal indices are listed lowest first, and the birefringence is their spread.", "Tensors have x along a and y in the plane of a and b, and a Born tensor is that of the atom at its site's listed position, with a row for each direction of the field. An element's sites are numbered in the structure's order.", "The structure's stability wasn't tested in HSE06.", "The remaining notes are on the crystal's structure and ground state.", "The gap of an oxide of Zn, Cd, In or tetravalent Sn in r²SCAN is often half the real one."], "caution": "Some of these results are doubtful; see the notes after them.", "structure": {"cell": {"a": 5.968, "b": 10.457, "c": 5.924, "beta": 108.53}, "sites": [["Mg", "4a", 0, 0.0795, 0], ["Cd", "4a", 0.0026, 0.2433, 0.4986], ["Cd", "4a", 0.4964, 0.0841, 0.4985], ["O", "4a", 0.1088, 0.0676, 0.3522], ["O", "4a", 0.1174, 0.2349, 0.8893], ["O", "4a", 0.1526, 0.4147, 0.3887]], "relaxed_in": "r²SCAN", "starting_structure": "a calculated one from the Alexandria database"}, "values": {"electronic_permittivity": 3.83, "refractive_index": 1.96, "principal_refractive_indices": [1.954, 1.959, 1.961], "birefringence": 0.007, "reflectance_below_the_gap": 0.105, "electronic_polarisability_Å3_per_formula_unit": 10.2, "electronic_permittivity_tensor": [[3.84, 0, 0], [0, 3.85, 0], [0, 0, 3.82]], "born_charges_e": [{"site": "Mg", "mean": 1.87, "tensor": [[1.88, 0.01, 0.03], [0.02, 1.88, 0.11], [0.05, -0.14, 1.84]]}, {"site": "Cd1", "mean": 2.21, "tensor": [[2.2, -0.17, 0.01], [0.17, 2.22, 0.12], [0.01, -0.12, 2.2]]}, {"site": "Cd2", "mean": 2.21, "tensor": [[2.2, 0.17, -0.02], [-0.16, 2.22, 0], [-0.04, -0.01, 2.2]]}, {"site": "O1", "mean": -2.03, "tensor": [[-2.12, 0.07, -0.05], [0.08, -2.08, -0.1], [-0.03, -0.06, -1.9]]}, {"site": "O2", "mean": -2.12, "tensor": [[-2.16, 0.1, -0.06], [0.08, -2.04, -0.08], [-0.05, -0.09, -2.17]]}, {"site": "O3", "mean": -2.12, "tensor": [[-2.0, 0.04, 0.1], [0, -2.2, 0], [0.05, -0.03, -2.17]]}]}, "ground_state": {"method": "r²SCAN", "program": "dft", "energy_above_hull_meV_per_atom": 108, "magnetic_order": "none"}, "notes_on_the_results": {"notes": ["Where the gap without exact exchange is narrow or closed, as it is here, HSE06's electronic permittivity can be far off.", "The remaining notes are on the crystal's structure and ground state.", "Another structure of this formula, one from Alexandria in space group Cmc2_1, lies 23 meV per atom below the crystal."]}, "run_times": {"this_property": ["HSE06 single point (12 atoms, 60 k-points): 19 s on 16 vCPUs (AMD EPYC).", "HSE06 DFPT permittivity and Born charges with their ground state (12 atoms, 60 k-points, further k-points of its own for the field's response): 7.0 min on 16 vCPUs (AMD EPYC).", "Together these used 2.0 vCPU-hours."]}}